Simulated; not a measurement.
{"material": "amorphous Co₆₆B₂₂W₁₂", "nominal_atomic_percent": {"B": 22.0, "Co": 66.0, "W": 12.0}, "how_its_cells_were_made": "The learned potential PET-OMat-S 1.0 cooled 4 melts of about 100 atoms (starting temperature 3300 to 3900 K) at 92 to 110 K/ps, with its pressure corrected to DFT's, to 45% of their starting temperature, and then to 300 K in a few ps. VASP, in r²SCAN at one k-point, with collinear spin from a ferromagnetic start, then relaxed each glass's atoms and volume at 0 K. So fast a quench leaves more disorder than a real glass has, and the composition may really crystallise or unmix.", "cell": "Number 3 of 3. One cell's values scatter about the glass's.", "atoms_in_the_cell": {"B": 22, "Co": 66, "W": 12}, "structure": {"method": "A learned potential's quench, relaxed in r²SCAN by VASP.", "cubic_cell_side_angstrom": 10.066, "positions_angstrom": {"B": [[7.25, 9.56, 8.79], [1.65, 0.96, 9.09], [8.43, 0.66, 7.94], [7.3, 1.97, 1.18], [6.64, 5.32, 9.32], [9.27, 2.99, 3.28], [0.69, 0.91, 5.44], [2.77, 3.5, 2.82], [0.42, 7.12, 4.7], [0.13, 9.53, 0.99], [4.38, 0.58, 1.7], [8.22, 8.32, 5.86], [0.03, 7.44, 0.85], [9.05, 2.35, 0.31], [1.53, 3.57, 1.53], [5.34, 7.55, 6.76], [1.15, 10.06, 3.9], [2.27, 5.21, 2.12], [3.66, 7.81, 7.43], [6.93, 4.88, 4.81], [5.12, 9.12, 2.18], [9.51, 4.22, 9.66]], "Co": [[3.66, 6.23, 0.87], [1.15, 8.86, 9.5], [0.41, 1.57, 1.75], [0.89, 5.39, 5.44], [4.41, 4.81, 2.96], [2.82, 1.93, 1.41], [3.92, 9.94, 3.81], [6.51, 6.16, 3.15], [6.12, 9.88, 0.48], [4.56, 9.61, 6.38], [2.91, 4.36, 8.71], [1.15, 5.34, 0.39], [0.98, 4.05, 3.44], [5.26, 8.77, 8.54], [3.81, 8.58, 0.37], [4.83, 5.79, 5.02], [9.09, 8.83, 7.77], [5.67, 5.01, 0.98], [6.9, 9.39, 6.77], [8.42, 0.39, 1.64], [5.98, 7.36, 0.63], [9.84, 6.86, 8.94], [3.47, 2.0, 9.18], [3.58, 7.76, 5.36], [5.32, 2.26, 0.82], [3.94, 1.68, 5.58], [9.76, 0.7, 9.55], [5.26, 1.11, 8.07], [7.18, 8.41, 2.32], [6.92, 6.76, 5.78], [2.96, 3.89, 4.97], [2.34, 6.88, 9.01], [9.26, 6.75, 6.53], [2.96, 9.71, 8.2], [8.31, 5.01, 8.34], [8.7, 0.95, 6.06], [2.52, 6.01, 3.95], [1.88, 7.44, 1.52], [8.54, 7.28, 4.06], [10.05, 9.01, 5.3], [7.36, 1.46, 9.32], [1.09, 2.87, 9.77], [8.47, 4.64, 6.13], [4.32, 2.32, 3.26], [5.48, 3.46, 4.93], [0.62, 0.31, 7.4], [8.71, 4.92, 3.73], [7.51, 3.68, 0.14], [9.56, 3.89, 1.57], [5.35, 3.63, 9.01], [0.3, 6.29, 2.74], [2.01, 1.79, 4.0], [8.48, 8.56, 0.18], [9.34, 2.65, 8.04], [1.91, 8.24, 3.86], [3.51, 4.0, 0.78], [6.17, 1.04, 5.39], [6.14, 4.97, 7.01], [7.77, 2.7, 4.66], [9.54, 1.13, 3.79], [2.34, 9.89, 5.7], [7.93, 9.67, 4.28], [4.17, 7.47, 2.84], [3.03, 5.72, 6.66], [4.26, 3.53, 6.99], [9.8, 8.82, 2.77]], "W": [[6.87, 3.68, 2.63], [0.08, 3.05, 5.48], [0.71, 4.84, 7.8], [6.34, 0.92, 2.93], [7.26, 7.23, 8.31], [2.02, 2.31, 7.12], [5.85, 8.46, 4.46], [7.03, 2.7, 7.14], [1.4, 7.78, 6.93], [8.28, 6.02, 0.95], [4.7, 6.2, 8.7], [2.23, 9.79, 1.89]]}}, "density": {"method": "The volume that VASP's r²SCAN gave after the learned potential's quench.", "known_error": "Against 31 measured amorphous metals it was 3% high on average, and its root-mean-square error in a change was 9%.", "g_per_cm3": 10.3}}